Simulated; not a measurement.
{"formula": "Cu2InAl3", "space_group": "P-4m2", "property": "electric field gradients and quadrupole couplings", "method": {"name": "r²SCAN", "program": "dft", "known_error": "In our tests on 74 crystals, 83 quadrupole couplings of various elements lay typically 10% from the measured ones, and within 25% four times in five, though small ones can be far off."}, "notes": ["The gradients are for atoms at rest. Vzz is the tensor's principal value of largest size. A coupling is the size of eQVzz/h, for the isotope's tabulated quadrupole moment Q (Stone, IAEA, INDC(NDS)-0833, 2021). A site's number counts its element's sites in the structure's order.", "Spin–orbit coupling is left out, which can move the gradients at and beside In. In our tests it moved some heavy elements' by next to nothing, and Bi's in Bi₂Se₃ by over half."], "caution": "Some of these results are doubtful; see the notes after them.", "structure": {"cell": {"a": 4.153, "c": 5.89}, "sites": [["Cu", "2g", 0, 0.5, 0.2661], ["In", "1a", 0, 0, 0], ["Al", "1b", 0.5, 0.5, 0], ["Al", "1c", 0.5, 0.5, 0.5], ["Al", "1d", 0, 0, 0.5]], "relaxed_in": "r²SCAN", "starting_structure": "a calculated one from the Open Quantum Materials Database"}, "values": {"sites": {"Cu": {"Vzz_1e21_V_per_m2": 0.28, "asymmetry": 0.81, "Vzz_axis": "at right angles to c", "isotope": "63Cu", "quadrupole_coupling_size_MHz": 1.51, "highest_NQR_line_MHz": 0.835}, "In": {"Vzz_1e21_V_per_m2": -0.8, "asymmetry": 0.0, "isotope": "115In", "quadrupole_coupling_size_MHz": 15.0, "highest_NQR_line_MHz": 2.5}, "Al1": {"Vzz_1e21_V_per_m2": -0.55, "asymmetry": 0.0, "isotope": "27Al", "quadrupole_coupling_size_MHz": 1.94, "highest_NQR_line_MHz": 0.581}, "Al2": {"Vzz_1e21_V_per_m2": 0.21, "asymmetry": 0.0, "isotope": "27Al", "quadrupole_coupling_size_MHz": 0.744, "highest_NQR_line_MHz": 0.223}, "Al3": {"Vzz_1e21_V_per_m2": 0.6, "asymmetry": 0.0, "isotope": "27Al", "quadrupole_coupling_size_MHz": 2.12, "highest_NQR_line_MHz": 0.636}}}, "ground_state": {"method": "r²SCAN", "program": "dft", "energy_above_hull_meV_per_atom": 53, "magnetic_order": "none"}, "notes_on_the_results": {"notes": ["At Cu, a coarser mesh of k-points changes the gradient by 7%.", "By Löwdin's projections, Cu's d orbitals hold 9.69 electrons, and dxy + dx²−y² − (dxz + dyz)/2 − dz² is 0.00, with z along the axis of Vzz. These counts move charge from anions to cations, so they compare only between sites with like neighbours, and to about 0.03 electron. A positive imbalance makes Vzz more positive, but uneven p orbitals, which aren't counted, often outweigh it.", "At In, Al1, Al2 and Al3, a coarser mesh of k-points may change the gradient by up to a quarter, or by 0.04 × 10²¹ V/m² where it is small.", "Where the asymmetry is near 1, Vzz's sign and axis say little."]}, "run_times": {"this_property": ["r²SCAN single point with electric field gradients (6 atoms, 3,920 k-points): 21 s on 16 vCPUs (Intel Xeon).", "r²SCAN single point with electric field gradients (6 atoms, 1,792 k-points): 53 s on 4 vCPUs (Intel Xeon).", "r²SCAN single point (6 atoms, 864 k-points): 12 s on 4 vCPUs (AMD EPYC).", "Together these used 9.9 vCPU-minutes."]}}